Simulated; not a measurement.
{"formula": "FeF2", "space_group": "P4_2/mnm", "property": "relaxed structure and ground state", "method": {"name": "r²SCAN", "program": "dft", "in_general": "The crystal is relaxed with density functional theory in a plane-wave PAW code, using r²SCAN, a meta-GGA functional, with spin. DFT starts from a learned potential's guess (PET-MAD or PET-OMat) where that lies near the starting structure, and from the starting structure too where the guess goes far. A few collinear magnetic orders are tried wherever a moment survives, and the relaxation keeps the starting symmetry unless such an order lowers it. All this is at 0 K, for perfectly ordered crystals, without zero-point energy, spin–orbit coupling, a Hubbard U or long-range dispersion forces."}, "structure": {"cell": {"a": 4.653, "c": 3.327}, "sites": [["Fe", "2a", 0, 0, 0], ["F", "4f", 0.3004, 0.3004, 0]], "relaxed_in": "r²SCAN", "starting_structure": "a measured one from the Crystallography Open Database", "before_relaxation": {"space_group": "P4_2/mnm", "cell": {"a": 4.695, "c": 3.31}, "sites": [["Fe", "2a", 0, 0, 0], ["F", "4f", 0.301, 0.301, 0]]}}, "values": {"volume_Å3_per_atom": 12.01, "density_g_per_cm3": 4.33, "formation_energy_eV_per_atom": -2.369, "cohesive_energy_eV_per_atom": 4.51, "band_gap_eV": 1.28, "least_direct_gap_eV": 1.28, "magnetic_order": "antiferromagnetic", "net_spin_moment_μB_per_formula_unit": 0.0, "largest_atomic_spin_moment_μB": 3.39}, "measured": ["Measured at an unlisted temperature: a = 4.695 Å and c = 3.310 Å (Baur and Khan, Acta Crystallographica B, 1971; COD 9007536). The relaxed volume is 1.3% smaller. In the measured cell, the relaxed fractional coordinates put every atom within 0.01 Å of its measured place."], "notes_on_the_results": {"notes": ["Relaxed FeF₂: space group P4_2/mnm, 6 atoms in the primitive cell, 12.01 Å³ per atom, 4.33 g/cm³", "Neighbours: Fe has 6 F (2 at 1.98 and 4 at 2.12 Å) [FeF₆ octahedron, angles 77 to 103°]. F has 3 Fe (1 at 1.98 and 2 at 2.12 Å). The shortest Fe–Fe distance is 3.33 Å.", "Formation energy: −2.369 eV per atom, from ferromagnetic bcc Fe (space group Im-3m) and F₂ molecules.", "Cohesive energy: 4.51 eV per atom, from free atoms. The elements' own are Fe 4.67, F 0.88. The calculated values leave out spin–orbit coupling.", "Magnetism: antiferromagnetic, with no net moment. Spins are parallel out to 3.33 Å, and opposed in all of the Fe–Fe pairs at 3.69 Å and in none at 4.65 Å. The spins form alternating (100) layers, 2.3 Å apart. The moments within atomic spheres, whose radii are about 0.4 of each atom's shortest bond and so grow with it, are Fe ±3.39 μB.", "This is the lowest state found from nine collinear starts. On the structure relaxed from parallel spins, rougher runs with fewer k-points give the states these energies in meV per Fe, by the share of Fe–Fe pairs that are opposed: this order (none at 3.34 Å, all at 3.69 Å and none at 4.65 Å), −33; none at 3.34 Å, half at 3.69 Å and all at 4.65 Å, −17.7; none at 3.34 Å, half at 3.69 Å and half at 4.65 Å, −17.3; half at 3.34 Å, half at 3.69 Å and half at 4.65 Å, −16.1; all at 3.34 Å, half at 3.69 Å and none at 4.65 Å, −14.8; parallel, 0. With each relaxed and with the full k-points, this state lies 34 meV per Fe below parallel spins. The list leaves out further states, from −14.8 up.", "Band gap (r²SCAN): 1.28 eV, direct, at A. The valence bands are as high at a point near k = (0.36, 0.36, 0.5), to within 0.01 eV. The conduction bands are as low at a point near k = (0.36, 0.36, 0.5), to within 0.01 eV. Here k is in the reciprocal axes of the conventional cell."]}, "run_times": {"this_calculation": ["r²SCAN single point, 16 runs: from 1 s (6 atoms, 72 k-points, light settings) to 72 s (24 atoms, 32 k-points, spin-polarised, light settings) on 4 vCPUs (Intel Xeon), summing to 3.7 min.", "r²SCAN relaxation (6 atoms, 175 k-points, spin-polarised, 6 steps): 20 s on 4 vCPUs (Intel Xeon).", "r²SCAN relaxation (6 atoms, 504 k-points, spin-polarised, 6 steps): 23 s on 16 vCPUs (Intel Xeon).", "r²SCAN single point with band energies, 2 runs (6 atoms, 504 k-points, spin-polarised): 26 s (bands at 20 k-points) and 35 s (bands at 153 k-points) on 4 vCPUs (Intel Xeon).", "Together these used 26 vCPU-minutes."]}}